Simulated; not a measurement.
{"formula": "Cr5Si3", "space_group": "I4/mcm", "property": "orbital make-up of the electronic states", "method": {"name": "r²SCAN, with Löwdin's projections of the states", "program": "our DFT code", "known_error": "In our tests on 61 crystals, our DFT code and VASP agreed within 0.05 eV on a centre and 1 point on a share nine times in ten, but another choice of orbitals often changes a share by 10 to 60% of itself, and typically moves a centre by 0.1 eV, or by 0.3 for an early metal's d and 0.7 for a metal's p."}, "notes": ["Our DFT code projects the states on free atoms' orbitals, made orthogonal by Löwdin's method, and our own script averages over energy, so counts and shares are approximate.", "A shell's centre is the mean energy of the middle 80% of its filled states, over all its element's atoms, and its marks are the means around their 10% and 90% points. Its count includes its share of the bonds, so a formally empty shell has one too.", "Energies are from the Fermi level, and states are counted down to −17 eV. A shell may have gaps between its marks, so its centre is a mean and needn't be a level. Weight in a distant band can pull a mark far out, and the centre too.", "Densities of states are of both spins, and are converged to about 5%, except beside narrow peaks and in dips. Those at the Fermi level are averaged over about 0.1 eV, so beside a steep edge they take in its tail.", "The rest of the states lies in shells that aren't named, such as most elements' outer s, or in no orbital, as between the atoms. Most metals' empty p shells aren't projected on, so their neighbours' counts and shares take in part of that weight.", "The remaining notes are on the crystal's structure and ground state.", "A real form can lie above another if it is made at high pressure or temperature. DFT can also misrank two forms, as r²SCAN puts rutile above anatase, and hcp Co above bcc.", "r²SCAN puts the magnetic metals Cr, Fe and Co too low in energy beside many of their compounds, so one that has been made can seem unstable, most of all where that element is among its competing phases.", "r²SCAN can give a metal moments that are too large, or that the real one lacks, and can choose the wrong order."], "caution": "The crystal's structure or ground state is in some doubt; see the notes after the results.", "values": {"filled_shells": {"Cr 3d": {"electrons_per_atom": 5.3, "centre_eV": -2.37, "lower_mark_eV": -5.2, "upper_mark_eV": -0.6}, "Si 3p": {"electrons_per_atom": 2.9, "centre_eV": -4.36, "lower_mark_eV": -7.6, "upper_mark_eV": -2.0}}, "states_at_the_fermi_level_per_eV_per_atom": 0.53, "mean_states_per_eV_per_atom_in_ranges_from_the_fermi_level": {"−1.5 to 0 eV": 0.69, "−0.3 to 0 eV": 0.46, "0 to 0.3 eV": 0.61, "0 to 1.5 eV": 0.9}, "shares_at_the_fermi_level_percent": {"Cr 3d": 88, "Si 3p": 9, "the rest": 4}, "states_at_the_fermi_level_per_eV_per_atom_of_its_element": {"Cr 3d": 0.75, "Si 3p": 0.12}}, "structure": {"cell": {"a": 9.171, "c": 4.637}, "sites": [["Cr", "4b", 0, 0.5, 0.25], ["Cr", "16k", 0.078, 0.2262, 0], ["Si", "4a", 0, 0, 0.25], ["Si", "8h", 0.1647, 0.6647, 0]], "relaxed_in": "r²SCAN", "starting_structure": "a measured one from the Crystallography Open Database"}, "ground_state": {"method": "r²SCAN", "program": "our DFT code", "energy_above_hull_meV_per_atom": 26, "magnetic_order": "antiferromagnetic"}, "notes_on_the_results": {"notes": ["Within 1.5 eV of the Fermi level the density of states, per eV and atom and averaged over about 0.1 eV, is highest (1.13) at +1.30 eV. Within 1.5 eV of the Fermi level it is lowest (0.40) at −0.15 eV.", "The remaining notes are on the crystal's structure and ground state.", "The crystal lies 26 meV per atom above another structure of this formula, one built by analogy with a form of Mn₅Si₃, in space group P6_3/mcm.", "In its magnetic order, a distortion strains the crystal by up to 0.6% and shifts atoms by up to 0.04 Å, which is averaged out in the structure that is given."]}, "run_times": {"this_property": ["Our DFT code, r²SCAN single point with density of states (16 atoms, 9×9×9 k-mesh, 16×16×16 k-mesh for the density of states, spin-polarised): 7.3 min on 16 vCPUs (Intel Xeon)."]}}